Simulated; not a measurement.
{"formula": "K4Cd2PbSn", "space_group": "Amm2", "property": "electric field gradients and quadrupole couplings", "method": {"name": "r²SCAN", "program": "dft", "known_error": "In our tests on 74 crystals, 83 quadrupole couplings of various elements lay typically 10% from the measured ones, and within 25% four times in five, though small ones can be far off."}, "notes": ["The gradients are for atoms at rest. Vzz is the tensor's principal value of largest size. A coupling is the size of eQVzz/h, for the isotope's tabulated quadrupole moment Q (Stone, IAEA, INDC(NDS)-0833, 2021). A site's number counts its element's sites in the structure's order.", "Spin–orbit coupling is left out, which can move the gradients at and beside Pb and Sn. In our tests it moved some heavy elements' by next to nothing, and Bi's in Bi₂Se₃ by over half.", "We haven't compared a gradient at Pb with measurement, so the known error doesn't cover it.", "The remaining notes are on the crystal's structure and ground state.", "The ground state's two gaps alone don't show whether spin–orbit coupling has inverted the bands.", "Without spin–orbit coupling, the gap in r²SCAN of a compound of Pb, Bi or Po can be far wider than the real one, as it is in PbTe and Bi₂Te₃."], "caution": "Some of these results are doubtful; see the notes after them.", "structure": {"cell": {"a": 6.479, "b": 10.977, "c": 8.613}, "sites": [["K", "4d", 0, 0.1721, 0], ["K", "4e", 0.5, 0.1735, 0.2891], ["Cd", "4c", 0.2509, 0, 0.6486], ["Pb", "2a", 0, 0, 0.3775], ["Sn", "2b", 0.5, 0, 0.9126]], "relaxed_in": "r²SCAN", "starting_structure": "a calculated one from the Open Quantum Materials Database"}, "values": {"sites": {"K1": {"Vzz_1e21_V_per_m2": -0.92, "asymmetry": 0.87, "Vzz_axis": "towards a neighbouring Pb", "isotope": "39K", "quadrupole_coupling_size_MHz": 1.34, "highest_NQR_line_MHz": 0.751}, "K2": {"Vzz_1e21_V_per_m2": -1.12, "asymmetry": 0.39, "Vzz_axis": "towards a neighbouring Sn", "isotope": "39K", "quadrupole_coupling_size_MHz": 1.63, "highest_NQR_line_MHz": 0.835}, "Cd": {"Vzz_1e21_V_per_m2": -23.3, "asymmetry": 0.19}, "Pb": {"Vzz_1e21_V_per_m2": 14.9, "asymmetry": 0.96}, "Sn": {"Vzz_1e21_V_per_m2": -5.06, "asymmetry": 0.75}}}, "ground_state": {"method": "r²SCAN", "program": "dft", "energy_above_hull_meV_per_atom": 0, "magnetic_order": "none"}, "notes_on_the_results": {"notes": ["Where the asymmetry is near 1, Vzz's sign and axis say little."]}, "run_times": {"this_property": ["r²SCAN single point with electric field gradients (8 atoms, 144 k-points): 32 s on 4 vCPUs (Intel Xeon)."]}}